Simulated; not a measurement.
{"formula": "Co7Pd", "space_group": "P-6m2", "property": "optical response and colour of a metal", "method": {"name": "r²SCAN", "program": "dft", "known_error": "In our tests on 21 metals, its reflectance near 633 nm missed the measured one by 4 percentage points in the median, but by 19 to 28 in copper, TiN and AuAl₂, and in an earlier test by 38 in VN."}, "notes": ["The spectrum is that of independent particles, without local fields or spin–orbit coupling. The free electrons' damping isn't calculated, but taken as 0.1 eV. The transitions between bands are smeared by 0.1 eV, and their lifetimes, which would smooth peaks and dips, are left out.", "A reflectance is a flat surface's at normal incidence, and the colour is that of its mirror reflection in daylight. They and ε are means over polarisations. The film is free-standing and has that mean ε, and the sunlight is AM1.5G. The sphere is far smaller than the wavelength, and a value for a range is a mean over photon energy.", "These are the figures of the magnetic order that is given, and can change much with that order. The plasma energy and colour can be far off if the moments are false.", "The lowest plasmon is taken as the first energy at which ε₁ rises through zero with an ε₂ under 2, or under 5 if that zero is sharp.", "The remaining notes are on the crystal's structure and ground state.", "r²SCAN puts the magnetic metals Cr, Fe and Co too low in energy beside many of their compounds, so one that has been made can seem unstable, most of all where that element is among its competing phases.", "r²SCAN can give a metal moments that are too large, or that the real one lacks, and can choose the wrong order."], "values": {"unscreened_plasma_energy_of_free_electrons_eV": 6.32, "least_unscreened_plasma_energy_over_polarisations_eV": 6.17, "polarisation_of_plasmon_and_onset": "none, as they are those of the mean ε", "lowest_plasmon_eV": null, "interband_onset_eV": null, "reflectance_percent": {"450 nm": 69, "550 nm": 69, "633 nm": 68, "650 nm": 67}, "permittivity_at_633_nm": {"ε1": -11, "ε2": 36}, "interband_ε2": {"0.5 eV": 55, "0.75 eV": 35, "1 eV": 29, "1.25 eV": 36, "1.5 eV": 39, "2 eV": 35, "3 eV": 14, "5 eV": 5.6}, "plasmonic_quality_−ε1/ε2_at_633_nm": 0.29, "colour_CIELAB": {"L*": 87, "a*": -1, "b*": 1, "C*": 1}, "sunlight_absorbed_by_an_opaque_piece_percent": 30, "daylight_through_a_10_nm_film_percent": 13, "width_of_hyperbolic_range_eV": 0.0, "absorption_of_a_small_sphere_in_water_um2_per_um3": {"400 to 700 nm": 11, "700 to 1350 nm": 3.7}, "mean_interband_ε2_from_800_to_2500_nm": 36}, "structure": {"cell": {"a": 5.061, "c": 4.07}, "sites": [["Co", "1a", 0, 0, 0], ["Co", "3j", 0.5062, 0.4938, 0], ["Co", "3k", 0.8331, 0.1669, 0.5], ["Pd", "1d", "1/3", "2/3", 0.5]], "relaxed_in": "r²SCAN", "starting_structure": "a calculated one from the Alexandria database"}, "ground_state": {"method": "r²SCAN", "program": "dft", "energy_above_hull_meV_per_atom": 60, "magnetic_order": "ferromagnetic"}, "notes_on_the_results": {"notes": ["The free electrons' plasma energy is 6.32 eV (6.2 across c and 6.6 along c). The mean ε₁ first rises through zero at 9.09 eV, but with an ε₂ of 2.2 that is too damped to count as a plasmon. With such a loss a zero counts only if its width is under a fifth of its energy, and this one's width is more than that energy. The mean ε has no plasmon up to 24 eV.", "Up to 8 eV, the mean ε₂ of the transitions between bands has a local peak of 39 at 1.5 eV. It is already over 1 at 0.3 eV, the lowest energy that is looked at, so no onset is given.", "The absorption of a small sphere of it in water has no strong, clear peak between 0.5 and 5 eV, but rises to 96 μm² per μm³ by 5 eV. The sphere's plasmon needs ε₁ near −3.5 and a small ε₂.", "From 1.21 eV to 1.28 eV, ε₁ is negative for one polarisation and positive for another. But to count as hyperbolic it has to be larger in size than ε₂ in both, and no such range is 0.05 eV wide. Within that stretch it comes nearest at 1.24 eV, where ε is 0.26 + 41i across c and −5.0 + 31i along c."]}, "run_times": {"this_property": ["r²SCAN single point with independent-particle optics (8 atoms, 1,200 k-points, 71 empty bands, spin-polarised): 92 min on 4 vCPUs (AMD EPYC)."]}}